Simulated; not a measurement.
{"material": "amorphous Zr₇₉Si₂₁ oxide", "family": "optical oxide films and glasses", "design": {"base": "Zr", "second": "Si", "second_percent": 21, "third": null, "third_percent": 0, "fourth": null, "fourth_percent": 0}, "nominal_atomic_percent": {"O": 66.67, "Si": 7.0, "Zr": 26.33}, "method": "One cell of this glass, which learned potentials quenched from the melt and DFT then relaxed. One cell's values scatter about the glass's. Springs kept the hot anions from pairing. So fast a quench leaves more disorder than a real glass has, and the composition may really crystallise or unmix. VASP then calculated the cells in r²SCAN+rVV10 at one k-point, without spin. A cell counts as relaxed if no force is over 0.15 eV/Å. A learned potential proposes how the ions follow a strain or a field, and directions in which it slides are pinned. That can leave one cell's modulus a fifth too high. The moduli are Voigt's averages, an upper bound. Neighbours are counted within 1.32 times the cation's usual distance to its three nearest anions, and their means are over the cations. The mean bond length averages each kind of bond's median. The formation energy is from the elements' crystals and molecules, whose runs had their own cutoff and k-meshes, with no correction. The electrons' responses are plain r²SCAN's. The spectrum is of independent electrons on a finer mesh, with the empty bands raised by HSE06's shift. Tauc's line is fitted where α is 30,000 to 200,000 per cm, and no gap is given where it ends well below the cells' lowest transitions. The index is at 633 nm, from ε∞ in a finite field, with that spectrum's dispersion.", "check_against_measurements": {"summary": "Against measurements on dense films and bulk glasses of oxides and oxynitrides, this method's mean error, and its root-mean-square error in a change, were: density 1% low and 5% (45 cases); Young's modulus 18% low and 21% (29 cases); index 1% high and 3% (34 cases); dielectric constant κ 3% low and 37% (76 cases); Tauc gap 13% low and 23% (31 cases, and 1 with no value). Over amorphous materials of all sorts, they were 1% high and 2% for 50 bond lengths, and 1% high and 13% for 53 coordination numbers. No formation energy or thermal conductivity was compared.", "properties": {"density": {"bar": "met", "least_change_taken_as_resolved": "12%"}, "Young's modulus": {"bar": "missed, with an error in a change of 21% (23% among films), against a bar of 11% and 64% for predicting no change", "least_change_taken_as_resolved": "26%"}, "refractive index": {"bar": "missed, with an error in a change of 4.1% among films, against a bar of 3.5% and 19% for predicting no change", "least_change_taken_as_resolved": "7%"}, "dielectric constant κ": {"bar": "missed, with an error in a change of 37% (45% among films), against a bar of 15% and 90% for predicting no change", "least_change_taken_as_resolved": "57%"}, "Tauc gap": {"bar": "missed, with an error in a change of 23%, against a bar of 9% and 39% for predicting no change", "least_change_taken_as_resolved": "26%"}, "mean bond length": {"bar": "missed, with an error in a change of 2.7% among films, against a bar of 2% and 22% for predicting no change", "least_change_taken_as_resolved": "4%"}, "mean coordination number": {"bar": "missed, with an error in a change of 13% (15% among films), against a bar of 10% and 69% for predicting no change", "least_change_taken_as_resolved": "17%"}}}, "known_limit": "In the comparison with measurements, five of nine films with much La or Zr had a calculated κ of 1.6 to 1.8 times the measured one, though two of LaLuO₃ had a third too little. So a rise in κ that comes from adding either may not be real.", "atoms_in_the_cell": {"O": 66, "Si": 7, "Zr": 26}, "density_g_per_cm3": 4.779, "youngs_modulus_gpa": 102.487, "mean_coordination": 5.879, "mean_bond_length_angstrom": 2.066, "formation_energy_ev_per_atom": -3.5, "static_dielectric_constant": 18.276, "refractive_index": 2.041, "tauc_gap_ev": 5.343, "bulk_modulus_gpa": 95.061, "shear_modulus_gpa": 38.811, "electronic_dielectric_constant": 4.039, "hse06_gap_between_levels_at_gamma_ev": 5.26, "failures": [], "structure_from_the_learned_potential": {"cubic_cell_side_angstrom": 10.814, "positions_angstrom": {"O": [[4.244, 5.743, 4.0], [6.612, 8.579, 9.082], [8.89, 2.799, 6.307], [0.663, 6.84, 5.733], [9.271, 5.219, 7.762], [1.401, 2.447, 1.651], [6.756, 5.845, 8.174], [3.436, 8.46, 4.903], [7.615, 4.504, 0.898], [7.036, 1.096, 5.208], [9.816, 8.665, 4.631], [1.97, 8.618, 7.172], [5.984, 7.799, 0.714], [1.628, 3.831, 9.893], [3.691, 8.895, 9.823], [1.223, 0.747, 9.581], [5.05, 9.141, 2.776], [3.136, 7.499, 1.452], [8.082, 8.152, 6.504], [8.337, 6.942, 10.271], [7.887, 1.518, 0.592], [6.107, 1.313, 8.993], [10.267, 4.932, 2.484], [9.002, 0.547, 9.286], [6.626, 6.241, 3.135], [8.94, 5.484, 4.717], [3.65, 3.336, 8.501], [4.593, 8.714, 7.409], [0.544, 2.986, 7.511], [0.204, 8.322, 2.367], [6.141, 8.588, 4.978], [0.941, 0.396, 7.107], [1.539, 10.549, 4.672], [4.056, 2.467, 0.556], [10.278, 8.46, 7.759], [0.926, 2.548, 4.573], [3.524, 0.291, 8.017], [2.545, 4.902, 1.375], [6.287, 5.826, 5.746], [10.266, 2.322, 0.097], [8.655, 2.797, 3.12], [2.419, 4.414, 5.597], [5.228, 10.669, 0.073], [6.161, 1.409, 2.388], [4.007, 5.902, 9.485], [6.631, 10.417, 7.177], [8.813, 7.07, 2.375], [6.396, 3.332, 6.943], [3.989, 6.229, 6.922], [4.493, 10.778, 4.84], [8.112, 9.046, 0.711], [10.791, 9.314, 10.364], [9.964, 4.796, 10.222], [2.842, 1.831, 6.2], [9.184, 0.198, 6.855], [8.281, 2.936, 9.143], [0.767, 6.444, 0.695], [7.73, 9.891, 3.33], [5.771, 3.996, 9.857], [2.347, 10.351, 1.537], [1.254, 6.494, 8.243], [3.683, 2.701, 3.978], [6.353, 3.91, 4.044], [1.592, 6.392, 3.351], [10.171, 0.205, 1.885], [9.577, 0.509, 4.382]], "Si": [[4.766, 9.227, 4.371], [5.775, 5.431, 4.234], [7.208, 8.121, 10.495], [2.45, 2.899, 5.001], [8.913, 1.869, 10.197], [0.656, 7.625, 7.157], [2.035, 6.416, 1.751]], "Zr": [[8.236, 4.7, 2.749], [10.337, 6.8, 3.837], [10.04, 7.876, 0.639], [7.845, 4.913, 9.798], [3.903, 9.263, 1.01], [8.074, 9.88, 5.449], [7.453, 1.475, 7.379], [7.033, 8.183, 2.474], [2.779, 6.315, 5.163], [0.971, 0.79, 0.775], [5.217, 10.242, 8.776], [8.324, 0.979, 2.613], [0.23, 4.691, 8.56], [5.087, 4.605, 7.874], [2.201, 1.935, 8.219], [0.457, 4.046, 0.959], [10.545, 10.298, 8.553], [5.505, 1.899, 4.147], [8.049, 4.651, 6.328], [6.353, 7.647, 7.016], [5.827, 1.79, 0.166], [0.098, 9.976, 3.525], [10.519, 1.663, 5.869], [2.819, 10.348, 6.163], [3.284, 7.479, 8.497], [3.589, 4.181, 10.543]]}}, "structure_relaxed_by_dft": {"cubic_cell_side_angstrom": 10.799, "positions_angstrom": {"O": [[4.19, 5.734, 3.956], [6.573, 8.548, 9.045], [8.864, 2.804, 6.274], [0.655, 6.787, 5.717], [9.246, 5.193, 7.747], [1.424, 2.555, 1.751], [6.718, 5.797, 8.135], [3.427, 8.448, 4.883], [7.608, 4.456, 0.882], [7.044, 1.072, 5.16], [9.817, 8.646, 4.608], [1.944, 8.588, 7.147], [5.958, 7.82, 0.713], [1.627, 3.844, 9.89], [3.665, 8.91, 9.821], [1.234, 0.722, 9.633], [5.06, 9.18, 2.765], [3.166, 7.54, 1.509], [8.04, 8.077, 6.465], [8.262, 6.894, 10.238], [7.902, 1.534, 0.613], [6.14, 1.313, 8.976], [10.235, 4.955, 2.495], [9.092, 0.489, 9.393], [6.572, 6.243, 3.106], [8.895, 5.498, 4.712], [3.639, 3.334, 8.46], [4.542, 8.75, 7.389], [0.523, 2.947, 7.533], [0.169, 8.267, 2.329], [6.122, 8.585, 4.967], [0.951, 0.382, 7.128], [1.522, 10.536, 4.679], [3.963, 2.343, 0.405], [10.216, 8.471, 7.644], [0.913, 2.633, 4.622], [3.524, 0.306, 8.032], [2.664, 4.9, 1.394], [6.229, 5.803, 5.717], [10.288, 2.388, 0.125], [8.644, 2.818, 3.137], [2.511, 4.417, 5.696], [5.272, 10.647, 0.071], [6.14, 1.432, 2.38], [3.985, 5.887, 9.426], [6.623, 10.39, 7.147], [8.769, 7.019, 2.363], [6.34, 3.313, 6.889], [4.007, 6.3, 6.905], [4.469, 10.776, 4.846], [8.13, 9.004, 0.687], [0.018, 9.067, 10.242], [9.953, 4.886, 10.226], [2.824, 1.816, 6.209], [9.157, 0.223, 6.875], [8.322, 2.907, 9.126], [0.853, 6.377, 0.727], [7.757, 9.867, 3.319], [5.747, 3.965, 9.863], [2.327, 10.362, 1.608], [1.216, 6.496, 8.236], [3.669, 2.718, 3.989], [6.324, 3.909, 4.003], [1.608, 6.368, 3.361], [10.198, 0.25, 1.876], [9.593, 0.493, 4.376]], "Si": [[4.754, 9.232, 4.357], [5.724, 5.423, 4.2], [7.18, 8.111, 10.466], [2.455, 2.921, 5.038], [8.949, 1.86, 10.214], [0.62, 7.603, 7.126], [2.125, 6.396, 1.784]], "Zr": [[8.186, 4.711, 2.738], [10.325, 6.767, 3.825], [10.029, 7.724, 0.594], [7.814, 4.88, 9.761], [3.898, 9.305, 1.013], [8.106, 9.836, 5.452], [7.418, 1.483, 7.318], [7.031, 8.184, 2.462], [2.779, 6.334, 5.172], [1.037, 0.915, 0.848], [5.221, 10.245, 8.758], [8.323, 0.997, 2.639], [0.218, 4.676, 8.55], [5.019, 4.617, 7.802], [2.193, 1.914, 8.253], [0.47, 4.112, 0.976], [10.562, 10.245, 8.573], [5.481, 1.891, 4.149], [8.015, 4.653, 6.306], [6.293, 7.637, 6.99], [5.834, 1.802, 0.158], [0.123, 9.946, 3.475], [10.51, 1.659, 5.875], [2.811, 10.342, 6.174], [3.246, 7.497, 8.505], [3.609, 4.158, 10.514]]}}, "run_times": ["melt and quench on the learned potential PET-MAD-S 1.6 (with VASP's single points, to correct its pressure), 6 runs (99 to 102 atoms): 4,389 to 5,140 s each on 4 vCPUs (AMD EPYC).", "r²SCAN+rVV10 relaxation in VASP, 6 runs (99 to 102 atoms): 283 to 779 s each on 16 vCPUs (AMD EPYC, Intel Xeon).", "r²SCAN response to a field in VASP, 4 runs (99 to 102 atoms): 1,019 to 2,100 s each on 16 vCPUs (AMD EPYC, Intel Xeon).", "r²SCAN+rVV10 force constants in VASP, 4 runs (99 to 102 atoms): 545 to 662 s each on 16 vCPUs (AMD EPYC).", "r²SCAN+rVV10 elastic constants in VASP, 6 runs (99 to 102 atoms): 671 to 1,063 s each on 16 vCPUs (AMD EPYC, Intel Xeon).", "HSE06 levels in VASP, 4 runs (99 to 102 atoms): 250 to 299 s each on 16 vCPUs (AMD EPYC).", "r²SCAN optical spectrum in VASP, 4 runs (99 to 102 atoms): 517 to 1,470 s each on 16 vCPUs (AMD EPYC)."]}